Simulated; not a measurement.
{"material": "amorphous SiO₂/largely crystalline HfO₂ with an oxide layer of Pm, at 3.6×10¹⁴ cations/cm²", "family": "thinner and thicker dipole layers between amorphous silica and largely crystalline hafnia", "design": {"dopant": "Pm", "codopant": null, "share": 50, "cations": 4}, "added_cations_1e14_per_cm2": {"Pm": 3.63}, "method": "Learned potentials made this structure. NEP89 quenched the two films, and PET-MAD relaxed them, and then, with every mass set to 25 u, melted the middle of the stack at 5000 K, held it at 3200 K for 4.5 ps, cooled it to 1400 K in 9 ps and then to 100 K, and relaxed it. r²SCAN in our DFT code at 500 eV (PAW, Γ point, dipole correction) then relaxed it for up to 12 steps, towards 0.12 eV/Å. Atoms tagged 0 stayed where the potentials put them, and those tagged 2 moved as one body. The undoped stacks' and crystalline oxides' values were calculated beforehand in our DFT code, with the same PAW files. A threshold shift is the vacuum step of a blank, which is the same stack with a layer of HfO₂, less this stack's. The learned potential is poor for open 4f shells, so it melted La in place of Pm, and only the DFT relaxation tells the two apart. There Pm is trivalent, with its 4f electrons held in the core, so their levels are left out of the gap. The blank's layer has as many cations as this one. What HSE06 adds to the blank is taken from a blank with eight. No cell was tested for whether bonds still join the silica to the hafnia.", "check_against_measurements": "At this dose the method failed its check. With La, Al and Y, mean shifts from the blank were 0.165 V off, where predicting no shift gives 0.166, though the three came out in the measured order. From the stack with no layer, which wasn't the check's zero, they were 0.05 V off. The measured values were interpolated or scaled from other doses, and the other elements and quantities are unchecked at this one. No measured shift was compared for Pm.", "limits": "There is no silicon channel, gate metal or fixed charge, and the layer was put at the interface by hand. The potentials have no explicit long-range electrostatics. PET-MAD's energies favour large dipoles more than r²SCAN's do, so it probably exaggerates differences between layers. The slab's free faces can set its gap. The melt's height is fixed by an assumed volume for each oxide, which the added thickness mostly repeats.", "note": "This is one small glass. Its step scatters from glass to glass by 0.6 to 1.2 V, depending on the layer, so only the mean of many is a prediction. A state's shares are as our DFT code divides it among the atoms, and another division would give other shares.", "caution": "Some of these results are doubtful; see the notes after them.", "zero_of_the_shifts": "The blank only adds HfO₂ to HfO₂, which should shift nothing, yet its vacuum step lies 0.21 ± 0.05 V from that of the stack with no layer, for an unknown cause. So the zero of these shifts is unsure by about that much, and those from the blank were mostly more negative than the measured ones.", "threshold_shift_of_all_cells_V": {"mean": -0.421, "standard_error": 0.082, "cells": 128, "mean_from_the_stack_with_no_layer": -0.207}, "r2SCAN": {"vacuum_step_hafnia_less_silica_eV": -1.615, "slab_gap_eV": 4.079, "highest_filled_state_shares": {"O": 0.95, "Si": 0.04, "Hf": 0.0, "Pm": 0.01}, "lowest_empty_state_shares": {"O": 0.41, "Si": 0.0, "Hf": 0.58, "Pm": 0.0}, "threshold_shift_V": 0.854, "largest_force_left_eV_per_angstrom": 0.104, "dopants": {"Pm": {"effective_coordination_number": 5.44, "oxygen_bond_angstrom": 2.354, "share_of_its_oxygens_on_Si": 0.55, "share_of_its_oxygens_on_Hf": 0.45}}, "Si_O_Si_bridges": 45, "oxygens_on_one_Si": 7, "O_O_bonds": 0}, "structure_from_the_learned_potentials": {"cell_angstrom": [10.5, 10.5, 28.0], "elements": "O Si O O O Si Si Si Si O O Si O O Si O O Si O O O Si O O O O O Si Si Si O O O O O Si O Si O Si O O O Si Si O O O Si Si O O Si O Si O O O O O O Si O O Si O O O O O O Si Hf O O Hf O Hf O Hf O O Hf O Hf O O O O O Hf Hf Hf O O Hf O O O Hf O Hf O Hf O O O O Hf Hf Hf Hf O Hf O O O Hf O O O O O Hf O Hf O O O O Hf O O O O Hf O O O O O Hf O O Pm O O Pm Pm O Pm O O O", "tags": "0001011010000111101011011110001101000101110000011001111010000110010101112222112111222211111122212211222211112211122221122121221111122111212222111111111111", "positions_angstrom": [[9.705, 2.914, 5.275], [5.353, 4.503, 6.686], [2.316, 9.972, 5.8], [5.09, 4.397, 10.707], [0.91, 6.389, 7.616], [9.959, 6.438, 13.181], [9.203, 9.103, 10.742], [0.956, 6.766, 6.016], [2.119, 7.13, 11.557], [6.154, 0.969, 7.881], [7.594, 1.298, 5.713], [10.492, 2.656, 8.425], [0.578, 3.699, 7.33], [7.605, 9.002, 10.164], [4.676, 2.834, 11.081], [1.617, 7.262, 10.025], [2.291, 10.215, 10.191], [9.18, 1.547, 6.052], [4.946, 9.888, 10.071], [6.654, 5.392, 6.306], [7.337, 3.853, 10.738], [3.576, 9.723, 11.043], [1.204, 1.643, 8.803], [9.133, 3.133, 12.439], [10.318, 5.054, 14.024], [3.075, 3.061, 11.465], [0.791, 2.617, 13.933], [7.882, 5.614, 7.312], [3.874, 9.891, 6.336], [2.011, 6.292, 8.801], [9.39, 7.544, 10.182], [6.703, 6.35, 10.096], [5.508, 2.968, 6.169], [2.926, 5.738, 11.818], [10.183, 0.298, 5.702], [0.75, 9.684, 6.265], [4.953, 0.424, 5.634], [7.849, 7.425, 9.564], [9.308, 1.839, 7.65], [2.271, 4.415, 11.09], [10.212, 10.186, 10.123], [0.823, 4.258, 11.762], [0.666, 5.363, 5.193], [6.073, 1.426, 6.316], [3.725, 6.947, 6.499], [9.153, 5.271, 6.467], [5.13, 4.514, 8.307], [2.135, 4.803, 9.502], [0.025, 3.672, 13.057], [10.303, 4.247, 6.008], [4.221, 5.457, 6.041], [9.757, 3.047, 9.824], [1.026, 0.066, 9.238], [9.188, 9.369, 12.358], [6.364, 4.656, 9.561], [3.804, 10.355, 7.9], [7.956, 1.284, 11.019], [2.442, 7.147, 5.563], [4.506, 8.368, 6.261], [0.769, 9.697, 7.898], [0.193, 8.203, 5.799], [9.98, 9.258, 13.838], [3.268, 8.252, 11.683], [7.91, 7.113, 7.962], [4.909, 0.551, 8.85], [3.997, 0.062, 12.325], [7.689, 4.542, 8.533], [4.629, 1.897, 9.721], [3.37, 6.848, 8.095], [5.49, 2.238, 12.309], [8.65, 6.079, 12.374], [8.549, 2.779, 10.932], [0.895, 6.558, 22.368], [0.886, 2.556, 20.8], [0.894, 5.081, 20.984], [4.392, 1.304, 22.381], [8.191, 0.845, 17.682], [2.481, 10.288, 17.433], [2.644, 5.407, 22.8], [1.035, 2.532, 18.625], [2.824, 1.344, 18.684], [9.585, 7.636, 14.281], [6.142, 3.967, 21.274], [6.144, 0.155, 22.807], [0.891, 1.3, 22.38], [7.89, 10.334, 20.986], [6.806, 8.126, 13.162], [4.237, 6.493, 16.972], [2.564, 8.973, 19.153], [2.664, 3.848, 19.167], [7.315, 7.994, 15.072], [4.403, 2.674, 18.668], [7.893, 6.556, 22.371], [4.389, 7.804, 20.793], [0.892, 10.336, 20.979], [6.067, 5.382, 16.844], [2.641, 2.597, 22.755], [7.888, 2.557, 20.795], [9.136, 9.903, 15.075], [9.642, 10.024, 17.141], [6.145, 7.847, 22.748], [7.892, 1.305, 22.379], [4.394, 10.332, 20.992], [2.642, 3.965, 21.279], [9.615, 3.346, 18.922], [6.22, 9.596, 15.419], [0.531, 0.935, 17.555], [9.679, 6.393, 18.727], [6.142, 9.219, 21.276], [9.642, 9.221, 21.265], [6.253, 10.105, 17.358], [2.72, 5.184, 17.499], [0.966, 9.752, 13.727], [4.393, 6.552, 22.376], [2.636, 7.85, 22.746], [9.635, 2.601, 22.757], [7.888, 7.807, 20.786], [0.903, 7.572, 18.619], [2.678, 6.485, 19.021], [9.644, 5.412, 22.798], [4.392, 5.08, 20.985], [6.212, 6.186, 14.948], [9.643, 7.852, 22.736], [4.376, 7.707, 18.66], [4.389, 2.553, 20.795], [2.641, 9.218, 21.271], [1.15, 6.319, 16.963], [7.514, 3.834, 16.984], [7.909, 8.826, 17.128], [5.805, 1.415, 18.077], [7.977, 7.466, 18.653], [9.644, 0.157, 22.796], [6.143, 5.405, 22.799], [9.656, 8.993, 19.033], [4.35, 9.317, 17.408], [7.699, 2.604, 18.535], [2.638, 0.155, 22.799], [6.218, 8.98, 19.118], [7.892, 5.084, 20.983], [0.895, 7.806, 20.782], [6.14, 2.598, 22.75], [9.641, 3.969, 21.28], [6.11, 3.709, 19.233], [7.912, 6.474, 16.702], [9.768, 4.972, 16.701], [0.79, 7.109, 12.488], [6.166, 6.463, 18.605], [6.501, 0.076, 12.253], [2.426, 1.05, 13.82], [3.08, 0.686, 15.844], [6.437, 5.878, 12.555], [4.43, 3.95, 17.094], [0.92, 8.951, 17.059], [1.266, 3.702, 17.057]]}, "structure_after_r2SCAN": {"cell_angstrom": [10.5, 10.5, 28.0], "elements": "O Si O O O Si Si Si Si O O Si O O Si O O Si O O O Si O O O O O Si Si Si O O O O O Si O Si O Si O O O Si Si O O O Si Si O O Si O Si O O O O O O Si O O Si O O O O O O Si Hf O O Hf O Hf O Hf O O Hf O Hf O O O O O Hf Hf Hf O O Hf O O O Hf O Hf O Hf O O O O Hf Hf Hf Hf O Hf O O O Hf O O O O O Hf O Hf O O O O Hf O O O O Hf O O O O O Hf O O Pm O O Pm Pm O Pm O O O", "tags": "0001011010000111101011011110001101000101110000011001111010000110010101112222112111222211111122212211222211112211122221122121221111122111212222111111111111", "positions_angstrom": [[9.705, 2.914, 5.275], [5.353, 4.503, 6.686], [2.316, 9.972, 5.8], [5.042, 4.448, 10.688], [0.91, 6.389, 7.616], [9.862, 6.651, 13.083], [9.036, 9.281, 10.581], [0.956, 6.766, 6.016], [2.084, 7.179, 11.537], [6.154, 0.969, 7.881], [7.594, 1.298, 5.713], [10.492, 2.656, 8.425], [0.578, 3.699, 7.33], [7.513, 9.129, 9.888], [4.618, 2.885, 11.048], [1.586, 7.268, 10.003], [2.26, 10.213, 10.192], [9.18, 1.547, 6.052], [4.936, 9.893, 10.056], [6.654, 5.392, 6.306], [7.304, 3.967, 10.753], [3.574, 9.718, 11.007], [1.204, 1.643, 8.803], [9.066, 3.247, 12.423], [10.222, 5.268, 13.946], [2.99, 3.094, 11.428], [0.779, 2.839, 13.852], [7.882, 5.614, 7.312], [3.874, 9.891, 6.336], [2.011, 6.292, 8.801], [9.28, 7.672, 10.212], [6.628, 6.416, 10.028], [5.508, 2.968, 6.169], [2.866, 5.772, 11.83], [10.183, 0.298, 5.702], [0.75, 9.684, 6.265], [4.953, 0.424, 5.634], [7.779, 7.509, 9.519], [9.308, 1.839, 7.65], [2.201, 4.476, 11.074], [10.15, 10.299, 10.052], [0.724, 4.398, 11.68], [0.666, 5.363, 5.193], [6.073, 1.426, 6.316], [3.725, 6.947, 6.499], [9.153, 5.271, 6.467], [5.13, 4.514, 8.307], [2.146, 4.807, 9.479], [-0.059, 3.852, 13.004], [10.303, 4.247, 6.008], [4.221, 5.457, 6.041], [9.729, 3.057, 9.817], [1.013, 0.076, 9.224], [8.947, 9.597, 12.179], [6.344, 4.698, 9.534], [3.804, 10.355, 7.9], [7.844, 1.38, 11.005], [2.442, 7.147, 5.563], [4.506, 8.368, 6.261], [0.769, 9.697, 7.898], [0.193, 8.203, 5.799], [9.954, 9.579, 13.491], [3.274, 8.254, 11.64], [7.91, 7.113, 7.962], [4.909, 0.551, 8.85], [3.973, 0.103, 12.261], [7.689, 4.542, 8.533], [4.602, 1.912, 9.715], [3.37, 6.848, 8.095], [5.371, 2.336, 12.324], [8.521, 6.229, 12.372], [8.492, 2.841, 10.923], [0.906, 7.027, 21.811], [0.897, 3.025, 20.243], [0.905, 5.55, 20.427], [4.404, 1.773, 21.823], [8.168, 1.234, 17.173], [2.486, 10.718, 16.887], [2.655, 5.877, 22.243], [1.059, 2.957, 18.092], [2.84, 1.779, 18.13], [9.481, 7.979, 14.061], [6.153, 4.437, 20.717], [6.156, 0.625, 22.25], [0.902, 1.77, 21.823], [7.902, 10.804, 20.429], [6.609, 8.222, 12.772], [4.27, 6.892, 16.498], [2.598, 9.424, 18.602], [2.687, 4.296, 18.622], [7.245, 8.171, 14.614], [4.398, 3.086, 18.113], [7.904, 7.026, 21.814], [4.4, 8.274, 20.236], [0.904, 10.805, 20.422], [6.067, 5.678, 16.523], [2.652, 3.067, 22.197], [7.899, 3.027, 20.237], [9.293, 10.446, 14.665], [9.652, 10.462, 16.653], [6.156, 8.316, 22.191], [7.903, 1.775, 21.821], [4.405, 10.802, 20.434], [2.654, 4.435, 20.721], [9.619, 3.789, 18.371], [6.357, 10.03, 14.75], [0.541, 1.341, 17.093], [9.68, 6.84, 18.255], [6.153, 9.688, 20.719], [9.653, 9.691, 20.707], [6.273, 10.544, 16.746], [2.699, 5.627, 16.955], [0.947, 9.96, 13.18], [4.404, 7.021, 21.818], [2.647, 8.319, 22.188], [9.646, 3.071, 22.199], [7.899, 8.276, 20.228], [0.908, 8.009, 18.075], [2.669, 6.93, 18.482], [9.655, 5.882, 22.241], [4.403, 5.55, 20.428], [6.144, 6.381, 14.603], [9.654, 8.322, 22.178], [4.381, 8.155, 18.112], [4.4, 3.023, 20.238], [2.652, 9.688, 20.713], [1.114, 6.746, 16.453], [7.586, 4.184, 16.461], [7.894, 9.214, 16.544], [5.812, 1.842, 17.517], [7.965, 7.923, 18.128], [9.655, 0.627, 22.239], [6.154, 5.875, 22.242], [9.641, 9.426, 18.507], [4.385, 9.731, 16.81], [7.697, 2.986, 18.007], [2.649, 0.625, 22.242], [6.239, 9.467, 18.544], [7.903, 5.554, 20.426], [0.906, 8.276, 20.225], [6.151, 3.068, 22.192], [9.652, 4.439, 20.722], [6.113, 4.196, 18.627], [7.881, 6.818, 16.286], [9.734, 5.357, 16.431], [0.736, 7.229, 12.432], [6.153, 6.919, 18.178], [6.365, 0.22, 12.33], [2.299, 1.281, 13.335], [3.081, 1.093, 15.304], [6.342, 5.927, 12.361], [4.394, 4.333, 16.543], [0.936, 9.377, 16.524], [1.243, 4.141, 16.562]]}, "notes_on_the_results": {"known_limit": "Where our DFT code holds a lanthanide's 4f shell in the core, it uses pslibrary's PAW files with an added f projector. That projector was set by agreement with VASP, so a repeat in VASP isn't wholly independent. "}, "run_times": ["melt and quench of 2 cells with the learned potential PET-MAD, 64 runs (154 atoms): 2,827 to 5,290 s each on 4 vCPUs (AMD EPYC).", "r²SCAN relaxation in our DFT code, 128 runs (154 atoms): 116 to 854 s each on 16 vCPUs (AMD EPYC, Intel Xeon).", "HSE06 single point in our DFT code, 4 runs (154 atoms): 492 to 603 s each on 16 vCPUs (AMD EPYC)."]}